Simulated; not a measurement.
{"formula": "Zn2InGa2", "space_group": "I4/mmm", "property": "electric field gradients and quadrupole couplings", "method": {"name": "r²SCAN", "program": "dft", "known_error": "In our tests on 74 crystals, 83 quadrupole couplings of various elements lay typically 10% from the measured ones, and within 25% four times in five, though small ones can be far off."}, "notes": ["Spin–orbit coupling is left out, which can move the gradients at and beside In. In our tests it moved some heavy elements' by next to nothing, and Bi's in Bi₂Se₃ by over half."], "caution": "Some of these results are doubtful; see the notes after them.", "values": {"sites": null}, "structure": {"cell": {"a": 3.952, "c": 11.831}, "sites": [["Zn", "4e", 0, 0, 0.3964], ["In", "2a", 0, 0, 0], ["Ga", "4d", 0, 0.5, 0.25]], "relaxed_in": "r²SCAN", "starting_structure": "a calculated one from the Alexandria database"}, "ground_state": {"method": "r²SCAN", "program": "dft", "energy_above_hull_meV_per_atom": 55, "magnetic_order": "none"}, "notes_on_the_results": {"notes": ["The gradients are for atoms at rest. Vzz is the tensor's principal value of largest size, in 10²¹ V/m², and η its asymmetry. C_Q is the size of eQVzz/h, for ⁶⁹Ga, which has spin 3/2 and Q = +171 mb (Stone, IAEA, INDC(NDS)-0833, 2021). None is given as a value, since a gradient at Ga didn't settle.", "The gradient at Ga didn't settle, since its Vzz of about +0.02 changes by 0.26 on a coarser mesh of k-points.", "Vzz at other sites: Zn −4.45, In +4.21.", "At another element's site that isn't called unsure, a coarser mesh of k-points may change the gradient by up to a quarter, or by 0.04 × 10²¹ V/m² where it is small."]}, "run_times": {"this_property": ["r²SCAN single point with electric field gradients, 2 runs (5 atoms): 15 s (2,048 k-points) and 22 s (4,608 k-points) on 4 vCPUs (AMD EPYC)."]}}